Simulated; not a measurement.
{"material": "amorphous Al₀.₇Ti₀.₃O₁.₆₅ on GaN", "family": "amorphous insulators on GaN and silicon carbide", "design": {"channel": "GaN", "host": "Al", "guest": "Ti", "share": 0.3, "nitrogen": 0}, "what": "one periodic stack of amorphous Al₀.₇Ti₀.₃O₁.₆₅ and GaN(0001), with two interfaces", "formula": "Al32Ga120Ti14H18N120O85", "method": "Quenched from the melt with the learned potential PET-MAD, and partly relaxed in r²SCAN with the channel's inner planes held. The barriers use this stack's line-up, HSE06 edges for the channel, and dielectric-dependent PBE0 edges for the vibrating glass. The channel is two mirrored halves, whose backs are capped with hydrogen and face each other across a gap.", "check_against_measurements": {"summary": "Barriers for holes were compared with 18 photoemission values from three groups, mostly of simple oxides on GaN. A change of insulator within one group's values was 0.63 eV off, against 1.03 eV for predicting no change, but among the metal oxides alone it was hardly better than predicting no change. Barriers for electrons failed the same check (1.6 eV off, no better than no change), and oxynitrides, the interface's own dipole and the other properties are unchecked.", "properties": {"barrier for holes": {"bar": "missed, with an error in a change of 0.63 eV, where 0.5 was allowed and predicting no change gives 1.03", "least_change_taken_as_resolved": "0.65 eV"}}, "failed": {"barrier for electrons": "an error in a change of 1.63 eV, against a bar of 0.50 and 1.60 for predicting no change"}}, "known_limit": "Against 12 measured cases on GaN and SiC, ten of this method's conduction edges were within about 0.8 eV, as often high as low. MgO's was about 3 eV too low, and that of an oxide of Al and Ti 1.5 eV too high. So a change in the barrier for electrons between insulators was no better than predicting none.", "caveats": ["By our own rule, a cell is partly crystallised if its cations' strongest Bragg peak is over half a perfect crystal's. Glassy ones have 0.15 to 0.4 of it, and some lie between.", "The hybrid's gaps of these glasses can miss those of real films by about 2 eV either way. Silica's is 9.9 eV against a measured 8.9 (Afanas'ev and Stesmans, 2000), and MgO's barriers on GaN are 2.3 eV for holes and 0.1 for electrons, against a measured 1.2 and 2.8 (Supardan and colleagues, 2019)."], "why_null": "On GaN, this method put the conduction edge about 3 eV too low for MgO, and 1.5 eV too high for an oxide of Al and Ti, so it gives no barrier for electrons for insulators like those.", "against_photoemission": "This very pair wasn't compared. In the check's Al₀.₆₄Ti₀.₃₆O₁.₆₈ on GaN, the insulator's conduction edge over the channel's valence edge is 1.55 eV above one group's measured value, and the barrier for holes is 0.66 eV above one group's measured value. This design may miss by another amount.", "quench_ps": 13.8, "partly_crystallised": false, "strongest_bragg_peak_of_the_cations": 0.177, "barriers_ev": {"electrons": null, "holes": 0.951}, "r2scan_gap_at_one_k_point_ev": 2.172, "largest_force_left_ev_angstrom": 0.059, "structure_from_learned_potential": {"lattice_angstrom": [[9.567, 5.524, 0.0], [-9.567, 5.524, 0.0], [0.0, 0.0, 47.787]], "sites_fractional": [["Ga", 0.9982, 0.4994, 0.586], ["Ga", 0.167, 0.8333, 0.5871], ["Ga", 0.9953, 0.9971, 0.5888], ["Ga", 0.1718, 0.3418, 0.5892], ["Ga", 0.3277, 0.6694, 0.5886], ["Ga", 0.3326, 0.1715, 0.5891], ["Ga", 0.501, 0.5039, 0.5842], ["Ga", 0.6686, 0.8383, 0.5852], ["Ga", 0.5048, 0.0069, 0.5882], ["Ga", 0.667, 0.3365, 0.5868], ["Ga", 0.832, 0.6673, 0.5856], ["Ga", 0.8369, 0.1677, 0.5855], ["N", 0.1634, 0.6668, 0.5731], ["N", 0.3346, 0.0048, 0.5755], ["N", 0.1648, 0.1686, 0.5764], ["N", 0.3337, 0.5064, 0.5736], ["N", 0.4968, 0.8363, 0.5748], ["N", 0.4978, 0.3329, 0.5736], ["N", 0.6693, 0.6707, 0.5722], ["N", 0.8365, 0.0003, 0.5721], ["N", 0.6698, 0.1715, 0.5733], ["N", 0.8316, 0.5011, 0.573], ["N", 0.0006, 0.8345, 0.5738], ["N", 0.0051, 0.3359, 0.574], ["Ga", 0.1665, 0.6667, 0.5327], ["Ga", 0.3337, 0.001, 0.5336], ["Ga", 0.1662, 0.1669, 0.534], ["Ga", 0.3325, 0.5009, 0.5329], ["Ga", 0.4988, 0.8334, 0.5333], ["Ga", 0.4995, 0.3325, 0.5327], ["Ga", 0.6675, 0.6675, 0.5319], ["Ga", 0.8344, 0.9998, 0.5322], ["Ga", 0.6669, 0.1671, 0.5327], ["Ga", 0.833, 0.5, 0.5324], ["Ga", 0.0003, 0.8339, 0.533], ["Ga", 0.0013, 0.3336, 0.5329], ["N", 0.0, 0.5, 0.5194], ["N", 0.1667, 0.8333, 0.5194], ["N", 0.0, 0.0, 0.5194], ["N", 0.1667, 0.3333, 0.5194], ["N", 0.3333, 0.6667, 0.5194], ["N", 0.3333, 0.1667, 0.5194], ["N", 0.5, 0.5, 0.5194], ["N", 0.6667, 0.8333, 0.5194], ["N", 0.5, 0.0, 0.5194], ["N", 0.6667, 0.3333, 0.5194], ["N", 0.8333, 0.6667, 0.5194], ["N", 0.8333, 0.1667, 0.5194], ["Ga", 0.0, 0.5, 0.4784], ["Ga", 0.1667, 0.8333, 0.4784], ["Ga", 0.0, 0.0, 0.4784], ["Ga", 0.1667, 0.3333, 0.4784], ["Ga", 0.3333, 0.6667, 0.4784], ["Ga", 0.3333, 0.1667, 0.4784], ["Ga", 0.5, 0.5, 0.4784], ["Ga", 0.6667, 0.8333, 0.4784], ["Ga", 0.5, 0.0, 0.4784], ["Ga", 0.6667, 0.3333, 0.4784], ["Ga", 0.8333, 0.6667, 0.4784], ["Ga", 0.8333, 0.1667, 0.4784], ["N", 0.1667, 0.6667, 0.465], ["N", 0.3333, 1.0, 0.465], ["N", 0.1667, 0.1667, 0.465], ["N", 0.3333, 0.5, 0.465], ["N", 0.5, 0.8333, 0.465], ["N", 0.5, 0.3333, 0.465], ["N", 0.6667, 0.6667, 0.465], ["N", 0.8333, 1.0, 0.465], ["N", 0.6667, 0.1667, 0.465], ["N", 0.8333, 0.5, 0.465], ["N", 0.0, 0.8333, 0.465], ["N", 1.0, 0.3333, 0.465], ["Ga", 0.1667, 0.6667, 0.4241], ["Ga", 0.3333, 1.0, 0.4241], ["Ga", 0.1667, 0.1667, 0.4241], ["Ga", 0.3333, 0.5, 0.4241], ["Ga", 0.5, 0.8333, 0.4241], ["Ga", 0.5, 0.3333, 0.4241], ["Ga", 0.6667, 0.6667, 0.4241], ["Ga", 0.8333, 1.0, 0.4241], ["Ga", 0.6667, 0.1667, 0.4241], ["Ga", 0.8333, 0.5, 0.4241], ["Ga", 0.0, 0.8333, 0.4241], ["Ga", 1.0, 0.3333, 0.4241], ["N", 0.0, 0.5, 0.4107], ["N", 0.1667, 0.8333, 0.4107], ["N", 0.0, 0.0, 0.4107], ["N", 0.1667, 0.3333, 0.4107], ["N", 0.3333, 0.6667, 0.4107], ["N", 0.3333, 0.1667, 0.4107], ["N", 0.5, 0.5, 0.4107], ["N", 0.6667, 0.8333, 0.4107], ["N", 0.5, 0.0, 0.4107], ["N", 0.6667, 0.3333, 0.4107], ["N", 0.8333, 0.6667, 0.4107], ["N", 0.8333, 0.1667, 0.4107], ["Ga", 0.0, 0.5, 0.3697], ["Ga", 0.1667, 0.8333, 0.3697], ["Ga", 0.0, 0.0, 0.3697], ["Ga", 0.1667, 0.3333, 0.3697], ["Ga", 0.3333, 0.6667, 0.3697], ["Ga", 0.3333, 0.1667, 0.3697], ["Ga", 0.5, 0.5, 0.3697], ["Ga", 0.6667, 0.8333, 0.3697], ["Ga", 0.5, 0.0, 0.3697], ["Ga", 0.6667, 0.3333, 0.3697], ["Ga", 0.8333, 0.6667, 0.3697], ["Ga", 0.8333, 0.1667, 0.3697], ["N", 0.1667, 0.6667, 0.3563], ["N", 0.3333, 1.0, 0.3563], ["N", 0.1667, 0.1667, 0.3563], ["N", 0.3333, 0.5, 0.3563], ["N", 0.5, 0.8333, 0.3563], ["N", 0.5, 0.3333, 0.3563], ["N", 0.6667, 0.6667, 0.3563], ["N", 0.8333, 1.0, 0.3563], ["N", 0.6667, 0.1667, 0.3563], ["N", 0.8333, 0.5, 0.3563], ["N", 0.0, 0.8333, 0.3563], ["N", 1.0, 0.3333, 0.3563], ["H", 0.3333, 1.0, 0.335], ["H", 0.1667, 0.1667, 0.335], ["H", 0.3333, 0.5, 0.335], ["H", 0.5, 0.8333, 0.335], ["H", 0.6667, 0.6667, 0.335], ["H", 0.6667, 0.1667, 0.335], ["H", 0.8333, 0.5, 0.335], ["H", 0.0, 0.8333, 0.335], ["H", 1.0, 0.3333, 0.335], ["Ga", 0.9983, 0.4981, 0.0013], ["Ga", 0.1665, 0.8354, 0.9978], ["Ga", 0.9969, 0.9937, 0.0009], ["Ga", 0.1666, 0.3325, 0.001], ["Ga", 0.3339, 0.6658, 0.9996], ["Ga", 0.3354, 0.1651, 0.9981], ["Ga", 0.5031, 0.4997, 0.002], ["Ga", 0.6642, 0.8316, 0.0008], ["Ga", 0.5001, 0.0037, 0.9985], ["Ga", 0.6679, 0.3328, 0.9995], ["Ga", 0.8334, 0.6637, 0.0011], ["Ga", 0.8326, 0.1647, 0.001], ["N", 0.1668, 0.6667, 0.012], ["N", 0.3316, 0.9999, 0.013], ["N", 0.1666, 0.1636, 0.0118], ["N", 0.3327, 0.4976, 0.0137], ["N", 0.499, 0.8356, 0.0129], ["N", 0.5002, 0.3306, 0.0132], ["N", 0.67, 0.6691, 0.0144], ["N", 0.8317, 0.9981, 0.0137], ["N", 0.67, 0.1687, 0.0135], ["N", 0.8319, 0.4972, 0.0142], ["N", 0.9989, 0.8305, 0.0142], ["N", 0.0006, 0.3315, 0.0139], ["Ga", 0.1671, 0.6676, 0.0537], ["Ga", 0.333, 0.9999, 0.0536], ["Ga", 0.1674, 0.166, 0.0538], ["Ga", 0.3333, 0.5001, 0.0545], ["Ga", 0.4999, 0.8343, 0.0539], ["Ga", 0.5, 0.3322, 0.0542], ["Ga", 0.6679, 0.6676, 0.0549], ["Ga", 0.8331, 0.9996, 0.0545], ["Ga", 0.6668, 0.1669, 0.0542], ["Ga", 0.8326, 0.4993, 0.0547], ["Ga", 0.0004, 0.8328, 0.0545], ["Ga", 0.9999, 0.3329, 0.0547], ["N", 0.0, 0.5, 0.0677], ["N", 0.1667, 0.8333, 0.0677], ["N", 0.0, 0.0, 0.0677], ["N", 0.1667, 0.3333, 0.0677], ["N", 0.3333, 0.6667, 0.0677], ["N", 0.3333, 0.1667, 0.0677], ["N", 0.5, 0.5, 0.0677], ["N", 0.6667, 0.8333, 0.0677], ["N", 0.5, 0.0, 0.0677], ["N", 0.6667, 0.3333, 0.0677], ["N", 0.8333, 0.6667, 0.0677], ["N", 0.8333, 0.1667, 0.0677], ["Ga", 0.0, 0.5, 0.1087], ["Ga", 0.1667, 0.8333, 0.1087], ["Ga", 0.0, 0.0, 0.1087], ["Ga", 0.1667, 0.3333, 0.1087], ["Ga", 0.3333, 0.6667, 0.1087], ["Ga", 0.3333, 0.1667, 0.1087], ["Ga", 0.5, 0.5, 0.1087], ["Ga", 0.6667, 0.8333, 0.1087], ["Ga", 0.5, 0.0, 0.1087], ["Ga", 0.6667, 0.3333, 0.1087], ["Ga", 0.8333, 0.6667, 0.1087], ["Ga", 0.8333, 0.1667, 0.1087], ["N", 0.1667, 0.6667, 0.1221], ["N", 0.3333, 1.0, 0.1221], ["N", 0.1667, 0.1667, 0.1221], ["N", 0.3333, 0.5, 0.1221], ["N", 0.5, 0.8333, 0.1221], ["N", 0.5, 0.3333, 0.1221], ["N", 0.6667, 0.6667, 0.1221], ["N", 0.8333, 1.0, 0.1221], ["N", 0.6667, 0.1667, 0.1221], ["N", 0.8333, 0.5, 0.1221], ["N", 0.0, 0.8333, 0.1221], ["N", 1.0, 0.3333, 0.1221], ["Ga", 0.1667, 0.6667, 0.163], ["Ga", 0.3333, 1.0, 0.163], ["Ga", 0.1667, 0.1667, 0.163], ["Ga", 0.3333, 0.5, 0.163], ["Ga", 0.5, 0.8333, 0.163], ["Ga", 0.5, 0.3333, 0.163], ["Ga", 0.6667, 0.6667, 0.163], ["Ga", 0.8333, 1.0, 0.163], ["Ga", 0.6667, 0.1667, 0.163], ["Ga", 0.8333, 0.5, 0.163], ["Ga", 0.0, 0.8333, 0.163], ["Ga", 1.0, 0.3333, 0.163], ["N", 0.0, 0.5, 0.1764], ["N", 0.1667, 0.8333, 0.1764], ["N", 0.0, 0.0, 0.1764], ["N", 0.1667, 0.3333, 0.1764], ["N", 0.3333, 0.6667, 0.1764], ["N", 0.3333, 0.1667, 0.1764], ["N", 0.5, 0.5, 0.1764], ["N", 0.6667, 0.8333, 0.1764], ["N", 0.5, 0.0, 0.1764], ["N", 0.6667, 0.3333, 0.1764], ["N", 0.8333, 0.6667, 0.1764], ["N", 0.8333, 0.1667, 0.1764], ["Ga", 0.0, 0.5, 0.2174], ["Ga", 0.1667, 0.8333, 0.2174], ["Ga", 0.0, 0.0, 0.2174], ["Ga", 0.1667, 0.3333, 0.2174], ["Ga", 0.3333, 0.6667, 0.2174], ["Ga", 0.3333, 0.1667, 0.2174], ["Ga", 0.5, 0.5, 0.2174], ["Ga", 0.6667, 0.8333, 0.2174], ["Ga", 0.5, 0.0, 0.2174], ["Ga", 0.6667, 0.3333, 0.2174], ["Ga", 0.8333, 0.6667, 0.2174], ["Ga", 0.8333, 0.1667, 0.2174], ["N", 0.1667, 0.6667, 0.2308], ["N", 0.3333, 1.0, 0.2308], ["N", 0.1667, 0.1667, 0.2308], ["N", 0.3333, 0.5, 0.2308], ["N", 0.5, 0.8333, 0.2308], ["N", 0.5, 0.3333, 0.2308], ["N", 0.6667, 0.6667, 0.2308], ["N", 0.8333, 1.0, 0.2308], ["N", 0.6667, 0.1667, 0.2308], ["N", 0.8333, 0.5, 0.2308], ["N", 0.0, 0.8333, 0.2308], ["N", 1.0, 0.3333, 0.2308], ["H", 0.3333, 1.0, 0.2521], ["H", 0.1667, 0.1667, 0.2521], ["H", 0.3333, 0.5, 0.2521], ["H", 0.5, 0.8333, 0.2521], ["H", 0.6667, 0.6667, 0.2521], ["H", 0.6667, 0.1667, 0.2521], ["H", 0.8333, 0.5, 0.2521], ["H", 0.0, 0.8333, 0.2521], ["H", 1.0, 0.3333, 0.2521], ["O", 0.7659, 0.4317, 0.6809], ["Al", 0.515, 0.1927, 0.9455], ["Ti", 0.6223, 0.6748, 0.6423], ["O", 0.201, 0.8287, 0.7718], ["O", 0.6716, 0.35, 0.9597], ["O", 0.9265, 0.8112, 0.914], ["O", 0.872, 0.6653, 0.7173], ["Ti", 0.5044, 0.6559, 0.9461], ["O", 0.5209, 0.5255, 0.6219], ["O", 0.439, 0.2724, 0.8178], ["O", 0.4073, 0.0057, 0.7267], ["O", 0.5114, 0.055, 0.9629], ["O", 0.2669, 0.1331, 0.7739], ["O", 0.6051, 0.3288, 0.7194], ["O", 0.3709, 0.4365, 0.9213], ["O", 0.3378, 0.4209, 0.792], ["Ti", 0.2663, 0.9881, 0.7545], ["Al", 0.5634, 0.0886, 0.8871], ["O", 0.3202, 0.1895, 0.8692], ["Al", 0.6751, 0.249, 0.6937], ["O", 0.658, 0.3458, 0.6264], ["Al", 0.3169, 0.5712, 0.7847], ["Al", 0.9709, 0.0065, 0.6618], ["O", 0.954, 0.4647, 0.6238], ["O", 0.7443, 0.1655, 0.8787], ["O", 0.8836, 0.4183, 0.8545], ["O", 0.8335, 0.6577, 0.6262], ["Al", 0.276, 0.2417, 0.8018], ["O", 0.5221, 0.1389, 0.7723], ["Al", 0.9872, 0.8187, 0.9478], ["O", 0.4765, 0.6708, 0.6609], ["O", 0.0019, 0.6533, 0.6629], ["O", 0.6554, 0.6043, 0.6765], ["O", 0.5959, 0.926, 0.7459], ["Al", 0.6126, 0.6348, 0.8487], ["Al", 0.5588, 0.7957, 0.8807], ["O", 0.254, 0.8469, 0.6789], ["O", 0.1362, 0.1881, 0.8247], ["Al", 0.5748, 0.2833, 0.7938], ["O", 0.5311, 0.6778, 0.908], ["O", 0.1508, 0.8125, 0.6254], ["O", 0.1037, 0.6542, 0.7239], ["Al", 0.8347, 0.4929, 0.9458], ["O", 0.1462, 0.5801, 0.8733], ["O", 0.6385, 0.6074, 0.8156], ["O", 0.1456, 0.8541, 0.9611], ["Al", 0.106, 0.645, 0.7635], ["O", 0.9938, 0.9567, 0.6269], ["O", 0.5129, 0.9159, 0.8866], ["Al", 0.5316, 0.7493, 0.7395], ["O", 0.4968, 0.1526, 0.6767], ["O", 0.1498, 0.1816, 0.9094], ["O", 0.5368, 0.538, 0.9649], ["O", 0.8591, 0.1539, 0.9613], ["Al", 0.1868, 0.7065, 0.653], ["O", 0.6749, 0.8362, 0.6234], ["Al", 0.2046, 0.5661, 0.7149], ["O", 0.2188, 0.5768, 0.7573], ["O", 0.8849, 0.5199, 0.9117], ["Al", 0.4216, 0.9737, 0.6903], ["O", 0.278, 0.6524, 0.6262], ["Ti", 0.4612, 0.3319, 0.7367], ["Ti", 0.4819, 0.2861, 0.8562], ["Al", 0.2723, 0.2797, 0.6503], ["O", 0.5223, 0.1831, 0.9099], ["O", 0.4965, 0.6535, 0.7706], ["O", 0.6716, 0.7982, 0.7152], ["Al", 0.5286, 0.5315, 0.7884], ["O", 0.1439, 0.3228, 0.961], ["O", 0.5706, 0.9538, 0.6839], ["Al", 0.8236, 0.9861, 0.9481], ["O", 0.4557, 0.6436, 0.8593], ["O", 0.2608, 0.395, 0.8665], ["O", 0.5587, 0.4071, 0.7713], ["O", 0.046, 0.9887, 0.8683], ["Al", 0.5712, 0.0687, 0.7453], ["O", 0.9787, 0.539, 0.7869], ["Al", 0.5119, 0.1885, 0.6407], ["Ti", 0.2362, 0.5406, 0.8469], ["Ti", 0.0587, 0.778, 0.7032], ["O", 0.3571, 0.1996, 0.6301], ["O", 0.2182, 0.3723, 0.6273], ["O", 0.7185, 0.7995, 0.8665], ["Ti", 0.7027, 0.0514, 0.6488], ["O", 0.1304, 0.9233, 0.7263], ["O", 0.8086, 0.9878, 0.6706], ["Al", 0.4799, 0.5797, 0.6925], ["O", 0.9549, 0.9545, 0.9624], ["Al", 0.7419, 0.2464, 0.845], ["O", 0.6654, 0.8388, 0.9605], ["O", 0.9319, 0.0844, 0.7178], ["Al", 0.0054, 0.2331, 0.8301], ["O", 0.8319, 0.1255, 0.6219], ["O", 0.5501, 0.4766, 0.8695], ["O", 0.7551, 0.2127, 0.6648], ["Al", 0.2953, 0.5346, 0.6508], ["O", 0.8441, 0.2114, 0.8201], ["O", 0.8441, 0.0158, 0.9114], ["Ti", 0.7111, 0.5327, 0.7052], ["O", 0.9916, 0.186, 0.8654], ["O", 0.9939, 0.8698, 0.6749], ["Al", 0.8904, 0.1758, 0.8934], ["Al", 0.9991, 0.7993, 0.6416], ["O", 0.0856, 0.415, 0.8239], ["O", 0.3109, 0.6482, 0.8158], ["Al", 0.4161, 0.5027, 0.8868], ["Al", 0.9733, 0.4795, 0.8871], ["O", 0.1204, 0.1672, 0.6707], ["Ti", 0.7323, 0.9822, 0.7091], ["O", 0.3611, 0.6597, 0.9618], ["O", 0.3486, 0.4234, 0.6735], ["O", 0.7222, 0.3445, 0.8143], ["Ti", 0.8414, 0.4943, 0.6446], ["O", 0.8607, 0.6507, 0.9626], ["O", 0.707, 0.1574, 0.7207], ["O", 0.558, 0.1704, 0.8543], ["O", 0.5304, 0.0473, 0.6265], ["O", 0.2846, 0.2437, 0.7236], ["Al", 0.1566, 0.187, 0.869], ["Al", 0.9202, 0.4237, 0.8146], ["Ti", 0.2556, 0.2742, 0.937], ["O", 0.9594, 0.4512, 0.9633], ["O", 0.3941, 0.6443, 0.7156], ["O", 0.532, 0.5082, 0.7222], ["O", 0.1193, 0.3781, 0.715], ["O", 0.1989, 0.5762, 0.6752], ["Ti", 0.8963, 0.9009, 0.8871], ["Al", 0.991, 0.3241, 0.948], ["O", 0.3607, 0.2053, 0.9585], ["Ti", 0.1111, 0.2194, 0.7101], ["O", 0.9762, 0.3348, 0.9117]]}, "structure_after_r2scan": {"lattice_angstrom": [[9.567, 5.524, 0.0], [-9.567, 5.524, 0.0], [0.0, 0.0, 47.787]], "sites_fractional": [["Ga", 0.9961, 0.4973, 0.5865], ["Ga", 0.1648, 0.8309, 0.5874], ["Ga", 0.9931, 0.9942, 0.5888], ["Ga", 0.1697, 0.3397, 0.5889], ["Ga", 0.3255, 0.6672, 0.5888], ["Ga", 0.3307, 0.1697, 0.5889], ["Ga", 0.4995, 0.5023, 0.5847], ["Ga", 0.6667, 0.8357, 0.5858], ["Ga", 0.5029, 0.0052, 0.5882], ["Ga", 0.6653, 0.3348, 0.5869], ["Ga", 0.8302, 0.6647, 0.5861], ["Ga", 0.8343, 0.1651, 0.586], ["N", 0.1616, 0.6648, 0.5733], ["N", 0.3323, 0.0026, 0.5755], ["N", 0.1628, 0.1665, 0.5763], ["N", 0.3325, 0.5049, 0.5737], ["N", 0.4953, 0.8344, 0.575], ["N", 0.4964, 0.3317, 0.5736], ["N", 0.6678, 0.6687, 0.5725], ["N", 0.8342, 0.9978, 0.5724], ["N", 0.6682, 0.17, 0.5734], ["N", 0.8301, 0.4992, 0.5731], ["N", 0.9987, 0.8319, 0.5739], ["N", 0.0025, 0.3338, 0.5741], ["Ga", 0.1662, 0.6665, 0.5328], ["Ga", 0.3334, 0.0006, 0.5337], ["Ga", 0.1659, 0.1666, 0.534], ["Ga", 0.3326, 0.501, 0.533], ["Ga", 0.4987, 0.8333, 0.5335], ["Ga", 0.4994, 0.3325, 0.5328], ["Ga", 0.6675, 0.6674, 0.5322], ["Ga", 0.834, 0.9995, 0.5324], ["Ga", 0.6669, 0.1671, 0.5329], ["Ga", 0.8329, 0.4999, 0.5325], ["Ga", 0.9999, 0.8334, 0.5331], ["Ga", 0.0009, 0.3334, 0.5331], ["N", 0.0, 0.5, 0.5194], ["N", 0.1667, 0.8333, 0.5194], ["N", 0.0, 0.0, 0.5194], ["N", 0.1667, 0.3333, 0.5194], ["N", 0.3333, 0.6667, 0.5194], ["N", 0.3333, 0.1667, 0.5194], ["N", 0.5, 0.5, 0.5194], ["N", 0.6667, 0.8333, 0.5194], ["N", 0.5, 0.0, 0.5194], ["N", 0.6667, 0.3333, 0.5194], ["N", 0.8333, 0.6667, 0.5194], ["N", 0.8333, 0.1667, 0.5194], ["Ga", 0.0, 0.5, 0.4784], ["Ga", 0.1667, 0.8333, 0.4784], ["Ga", 0.0, 0.0, 0.4784], ["Ga", 0.1667, 0.3333, 0.4784], ["Ga", 0.3333, 0.6667, 0.4784], ["Ga", 0.3333, 0.1667, 0.4784], ["Ga", 0.5, 0.5, 0.4784], ["Ga", 0.6667, 0.8333, 0.4784], ["Ga", 0.5, 0.0, 0.4784], ["Ga", 0.6667, 0.3333, 0.4784], ["Ga", 0.8333, 0.6667, 0.4784], ["Ga", 0.8333, 0.1667, 0.4784], ["N", 0.1667, 0.6667, 0.465], ["N", 0.3333, 1.0, 0.465], ["N", 0.1667, 0.1667, 0.465], ["N", 0.3333, 0.5, 0.465], ["N", 0.5, 0.8333, 0.465], ["N", 0.5, 0.3333, 0.465], ["N", 0.6667, 0.6667, 0.465], ["N", 0.8333, 1.0, 0.465], ["N", 0.6667, 0.1667, 0.465], ["N", 0.8333, 0.5, 0.465], ["N", 0.0, 0.8333, 0.465], ["N", 1.0, 0.3333, 0.465], ["Ga", 0.1667, 0.6667, 0.4241], ["Ga", 0.3333, 1.0, 0.4241], ["Ga", 0.1667, 0.1667, 0.4241], ["Ga", 0.3333, 0.5, 0.4241], ["Ga", 0.5, 0.8333, 0.4241], ["Ga", 0.5, 0.3333, 0.4241], ["Ga", 0.6667, 0.6667, 0.4241], ["Ga", 0.8333, 1.0, 0.4241], ["Ga", 0.6667, 0.1667, 0.4241], ["Ga", 0.8333, 0.5, 0.4241], ["Ga", 0.0, 0.8333, 0.4241], ["Ga", 1.0, 0.3333, 0.4241], ["N", 0.0, 0.5, 0.4107], ["N", 0.1667, 0.8333, 0.4107], ["N", 0.0, 0.0, 0.4107], ["N", 0.1667, 0.3333, 0.4107], ["N", 0.3333, 0.6667, 0.4107], ["N", 0.3333, 0.1667, 0.4107], ["N", 0.5, 0.5, 0.4107], ["N", 0.6667, 0.8333, 0.4107], ["N", 0.5, 0.0, 0.4107], ["N", 0.6667, 0.3333, 0.4107], ["N", 0.8333, 0.6667, 0.4107], ["N", 0.8333, 0.1667, 0.4107], ["Ga", 0.0, 0.5, 0.3697], ["Ga", 0.1667, 0.8333, 0.3697], ["Ga", 0.0, 0.0, 0.3697], ["Ga", 0.1667, 0.3333, 0.3697], ["Ga", 0.3333, 0.6667, 0.3697], ["Ga", 0.3333, 0.1667, 0.3697], ["Ga", 0.5, 0.5, 0.3697], ["Ga", 0.6667, 0.8333, 0.3697], ["Ga", 0.5, 0.0, 0.3697], ["Ga", 0.6667, 0.3333, 0.3697], ["Ga", 0.8333, 0.6667, 0.3697], ["Ga", 0.8333, 0.1667, 0.3697], ["N", 0.1667, 0.6667, 0.3563], ["N", 0.3333, 1.0, 0.3563], ["N", 0.1667, 0.1667, 0.3563], ["N", 0.3333, 0.5, 0.3563], ["N", 0.5, 0.8333, 0.3563], ["N", 0.5, 0.3333, 0.3563], ["N", 0.6667, 0.6667, 0.3563], ["N", 0.8333, 1.0, 0.3563], ["N", 0.6667, 0.1667, 0.3563], ["N", 0.8333, 0.5, 0.3563], ["N", 0.0, 0.8333, 0.3563], ["N", 1.0, 0.3333, 0.3563], ["H", 0.3333, 1.0, 0.335], ["H", 0.1667, 0.1667, 0.335], ["H", 0.3333, 0.5, 0.335], ["H", 0.5, 0.8333, 0.335], ["H", 0.6667, 0.6667, 0.335], ["H", 0.6667, 0.1667, 0.335], ["H", 0.8333, 0.5, 0.335], ["H", 0.0, 0.8333, 0.335], ["H", 1.0, 0.3333, 0.335], ["Ga", 0.9995, 0.4976, 0.0009], ["Ga", 0.1679, 0.8356, 0.9979], ["Ga", 0.9983, 0.9937, 0.0008], ["Ga", 0.1691, 0.333, 0.9999], ["Ga", 0.3345, 0.6671, 0.9999], ["Ga", 0.3367, 0.1643, 0.9981], ["Ga", 0.5032, 0.5015, 0.001], ["Ga", 0.6672, 0.8339, 0.0012], ["Ga", 0.5021, 0.0035, 0.9985], ["Ga", 0.6687, 0.3328, 0.999], ["Ga", 0.8352, 0.6633, 0.0009], ["Ga", 0.835, 0.1662, 0.0006], ["N", 0.1668, 0.6665, 0.0122], ["N", 0.3336, 0.9997, 0.0131], ["N", 0.1681, 0.1641, 0.0116], ["N", 0.3334, 0.4986, 0.0135], ["N", 0.5012, 0.8359, 0.0132], ["N", 0.5016, 0.3327, 0.0127], ["N", 0.6712, 0.6692, 0.0138], ["N", 0.8342, 0.9999, 0.0137], ["N", 0.6721, 0.1698, 0.0134], ["N", 0.8331, 0.4968, 0.014], ["N", 0.9997, 0.8305, 0.0142], ["N", 0.0032, 0.332, 0.0136], ["Ga", 0.1668, 0.6675, 0.0536], ["Ga", 0.3331, 0.9998, 0.0536], ["Ga", 0.1675, 0.1664, 0.0536], ["Ga", 0.3331, 0.4999, 0.0543], ["Ga", 0.5, 0.8345, 0.054], ["Ga", 0.5002, 0.3327, 0.0539], ["Ga", 0.6679, 0.6674, 0.0546], ["Ga", 0.8334, 0.0001, 0.0546], ["Ga", 0.6672, 0.1672, 0.054], ["Ga", 0.8327, 0.4992, 0.0545], ["Ga", 0.0003, 0.8327, 0.0544], ["Ga", 0.0004, 0.3331, 0.0544], ["N", 0.0, 0.5, 0.0677], ["N", 0.1667, 0.8333, 0.0677], ["N", 0.0, 0.0, 0.0677], ["N", 0.1667, 0.3333, 0.0677], ["N", 0.3333, 0.6667, 0.0677], ["N", 0.3333, 0.1667, 0.0677], ["N", 0.5, 0.5, 0.0677], ["N", 0.6667, 0.8333, 0.0677], ["N", 0.5, 0.0, 0.0677], ["N", 0.6667, 0.3333, 0.0677], ["N", 0.8333, 0.6667, 0.0677], ["N", 0.8333, 0.1667, 0.0677], ["Ga", 0.0, 0.5, 0.1087], ["Ga", 0.1667, 0.8333, 0.1087], ["Ga", 0.0, 0.0, 0.1087], ["Ga", 0.1667, 0.3333, 0.1087], ["Ga", 0.3333, 0.6667, 0.1087], ["Ga", 0.3333, 0.1667, 0.1087], ["Ga", 0.5, 0.5, 0.1087], ["Ga", 0.6667, 0.8333, 0.1087], ["Ga", 0.5, 0.0, 0.1087], ["Ga", 0.6667, 0.3333, 0.1087], ["Ga", 0.8333, 0.6667, 0.1087], ["Ga", 0.8333, 0.1667, 0.1087], ["N", 0.1667, 0.6667, 0.1221], ["N", 0.3333, 1.0, 0.1221], ["N", 0.1667, 0.1667, 0.1221], ["N", 0.3333, 0.5, 0.1221], ["N", 0.5, 0.8333, 0.1221], ["N", 0.5, 0.3333, 0.1221], ["N", 0.6667, 0.6667, 0.1221], ["N", 0.8333, 1.0, 0.1221], ["N", 0.6667, 0.1667, 0.1221], ["N", 0.8333, 0.5, 0.1221], ["N", 0.0, 0.8333, 0.1221], ["N", 1.0, 0.3333, 0.1221], ["Ga", 0.1667, 0.6667, 0.163], ["Ga", 0.3333, 1.0, 0.163], ["Ga", 0.1667, 0.1667, 0.163], ["Ga", 0.3333, 0.5, 0.163], ["Ga", 0.5, 0.8333, 0.163], ["Ga", 0.5, 0.3333, 0.163], ["Ga", 0.6667, 0.6667, 0.163], ["Ga", 0.8333, 1.0, 0.163], ["Ga", 0.6667, 0.1667, 0.163], ["Ga", 0.8333, 0.5, 0.163], ["Ga", 0.0, 0.8333, 0.163], ["Ga", 1.0, 0.3333, 0.163], ["N", 0.0, 0.5, 0.1764], ["N", 0.1667, 0.8333, 0.1764], ["N", 0.0, 0.0, 0.1764], ["N", 0.1667, 0.3333, 0.1764], ["N", 0.3333, 0.6667, 0.1764], ["N", 0.3333, 0.1667, 0.1764], ["N", 0.5, 0.5, 0.1764], ["N", 0.6667, 0.8333, 0.1764], ["N", 0.5, 0.0, 0.1764], ["N", 0.6667, 0.3333, 0.1764], ["N", 0.8333, 0.6667, 0.1764], ["N", 0.8333, 0.1667, 0.1764], ["Ga", 0.0, 0.5, 0.2174], ["Ga", 0.1667, 0.8333, 0.2174], ["Ga", 0.0, 0.0, 0.2174], ["Ga", 0.1667, 0.3333, 0.2174], ["Ga", 0.3333, 0.6667, 0.2174], ["Ga", 0.3333, 0.1667, 0.2174], ["Ga", 0.5, 0.5, 0.2174], ["Ga", 0.6667, 0.8333, 0.2174], ["Ga", 0.5, 0.0, 0.2174], ["Ga", 0.6667, 0.3333, 0.2174], ["Ga", 0.8333, 0.6667, 0.2174], ["Ga", 0.8333, 0.1667, 0.2174], ["N", 0.1667, 0.6667, 0.2308], ["N", 0.3333, 1.0, 0.2308], ["N", 0.1667, 0.1667, 0.2308], ["N", 0.3333, 0.5, 0.2308], ["N", 0.5, 0.8333, 0.2308], ["N", 0.5, 0.3333, 0.2308], ["N", 0.6667, 0.6667, 0.2308], ["N", 0.8333, 1.0, 0.2308], ["N", 0.6667, 0.1667, 0.2308], ["N", 0.8333, 0.5, 0.2308], ["N", 0.0, 0.8333, 0.2308], ["N", 1.0, 0.3333, 0.2308], ["H", 0.3333, 1.0, 0.2521], ["H", 0.1667, 0.1667, 0.2521], ["H", 0.3333, 0.5, 0.2521], ["H", 0.5, 0.8333, 0.2521], ["H", 0.6667, 0.6667, 0.2521], ["H", 0.6667, 0.1667, 0.2521], ["H", 0.8333, 0.5, 0.2521], ["H", 0.0, 0.8333, 0.2521], ["H", 1.0, 0.3333, 0.2521], ["O", 0.7581, 0.4282, 0.6816], ["Al", 0.517, 0.1864, 0.945], ["Ti", 0.614, 0.6689, 0.6435], ["O", 0.2013, 0.8318, 0.7712], ["O", 0.6724, 0.348, 0.9593], ["O", 0.9284, 0.8092, 0.9141], ["O", 0.8633, 0.6561, 0.7179], ["Ti", 0.5075, 0.6775, 0.9469], ["O", 0.5174, 0.5205, 0.6225], ["O", 0.4417, 0.2693, 0.8174], ["O", 0.4045, 0.008, 0.7268], ["O", 0.5189, 0.0517, 0.9628], ["O", 0.2895, 0.1537, 0.7701], ["O", 0.5956, 0.3203, 0.7199], ["O", 0.3818, 0.3908, 0.9176], ["O", 0.344, 0.4245, 0.7919], ["Ti", 0.2582, 0.9852, 0.7522], ["Al", 0.5666, 0.0806, 0.8865], ["O", 0.3162, 0.1736, 0.8683], ["Al", 0.6685, 0.246, 0.6937], ["O", 0.6542, 0.3434, 0.6263], ["Al", 0.3213, 0.5738, 0.7849], ["Al", 0.9619, 0.9999, 0.6616], ["O", 0.9506, 0.4624, 0.6241], ["O", 0.7475, 0.1619, 0.8782], ["O", 0.8901, 0.4155, 0.8547], ["O", 0.83, 0.6506, 0.6264], ["Al", 0.2834, 0.2448, 0.8006], ["O", 0.5379, 0.1477, 0.7727], ["Al", 0.9882, 0.816, 0.9477], ["O", 0.4674, 0.6616, 0.6616], ["O", 0.9968, 0.6485, 0.6639], ["O", 0.6426, 0.594, 0.6779], ["O", 0.5902, 0.9251, 0.7451], ["Al", 0.615, 0.6245, 0.8487], ["Al", 0.5503, 0.7784, 0.881], ["O", 0.2486, 0.8434, 0.6792], ["O", 0.137, 0.1819, 0.8219], ["Al", 0.5834, 0.2896, 0.7939], ["O", 0.4985, 0.653, 0.9087], ["O", 0.1438, 0.8055, 0.6256], ["O", 0.1004, 0.6515, 0.7242], ["Al", 0.8364, 0.4902, 0.9452], ["O", 0.1533, 0.5749, 0.8737], ["O", 0.6439, 0.6085, 0.8151], ["O", 0.146, 0.8516, 0.9612], ["Al", 0.1083, 0.6464, 0.764], ["O", 0.9864, 0.9495, 0.6268], ["O", 0.5172, 0.9075, 0.887], ["Al", 0.5318, 0.7495, 0.7392], ["O", 0.4908, 0.1497, 0.6766], ["O", 0.1375, 0.1605, 0.9091], ["O", 0.5229, 0.5454, 0.9639], ["O", 0.8666, 0.1568, 0.9612], ["Al", 0.1827, 0.7028, 0.6536], ["O", 0.6671, 0.8279, 0.624], ["Al", 0.2039, 0.5655, 0.7156], ["O", 0.2229, 0.5809, 0.7575], ["O", 0.891, 0.5177, 0.9115], ["Al", 0.416, 0.971, 0.6901], ["O", 0.2734, 0.6482, 0.6265], ["Ti", 0.4472, 0.3139, 0.7383], ["Ti", 0.4793, 0.2734, 0.8556], ["Al", 0.2639, 0.2727, 0.6498], ["O", 0.525, 0.1735, 0.9097], ["O", 0.5002, 0.657, 0.7705], ["O", 0.6771, 0.8021, 0.7163], ["Al", 0.5354, 0.5358, 0.7876], ["O", 0.1524, 0.3258, 0.9598], ["O", 0.5646, 0.9515, 0.6833], ["Al", 0.8306, 0.9904, 0.9476], ["O", 0.4559, 0.6297, 0.8586], ["O", 0.2577, 0.3818, 0.8662], ["O", 0.5638, 0.4095, 0.7712], ["O", 0.0415, 0.9772, 0.8665], ["Al", 0.5712, 0.0707, 0.7454], ["O", 0.9837, 0.5404, 0.7876], ["Al", 0.5075, 0.1863, 0.6407], ["Ti", 0.2397, 0.5347, 0.8466], ["Ti", 0.0461, 0.7666, 0.7033], ["O", 0.3524, 0.1963, 0.6298], ["O", 0.2129, 0.3682, 0.6271], ["O", 0.7129, 0.7836, 0.8689], ["Ti", 0.6956, 0.0488, 0.6495], ["O", 0.12, 0.9175, 0.7257], ["O", 0.802, 0.9855, 0.6708], ["Al", 0.4668, 0.5632, 0.6931], ["O", 0.9568, 0.9532, 0.9623], ["Al", 0.7452, 0.2445, 0.8447], ["O", 0.6706, 0.8482, 0.9608], ["O", 0.9315, 0.0847, 0.7174], ["Al", 0.009, 0.2286, 0.8288], ["O", 0.8246, 0.1191, 0.6221], ["O", 0.5508, 0.4645, 0.8685], ["O", 0.7498, 0.2135, 0.6643], ["Al", 0.2867, 0.5281, 0.6511], ["O", 0.8484, 0.2119, 0.8195], ["O", 0.8439, 0.0127, 0.911], ["Ti", 0.6985, 0.5226, 0.7067], ["O", 0.9923, 0.1776, 0.8642], ["O", 0.9835, 0.8626, 0.6749], ["Al", 0.8943, 0.1723, 0.8924], ["Al", 0.9931, 0.7936, 0.6419], ["O", 0.0903, 0.4114, 0.8234], ["O", 0.3133, 0.6481, 0.8162], ["Al", 0.4133, 0.4844, 0.8862], ["Al", 0.9795, 0.4767, 0.887], ["O", 0.1114, 0.1607, 0.6696], ["Ti", 0.7319, 0.9829, 0.7097], ["O", 0.3597, 0.673, 0.9619], ["O", 0.3358, 0.4134, 0.6736], ["O", 0.7275, 0.3482, 0.8152], ["Ti", 0.8357, 0.488, 0.6452], ["O", 0.8606, 0.6477, 0.9623], ["O", 0.7046, 0.1555, 0.7201], ["O", 0.5592, 0.1611, 0.8536], ["O", 0.5248, 0.0454, 0.6264], ["O", 0.2798, 0.2321, 0.7206], ["Al", 0.1551, 0.1751, 0.8689], ["Al", 0.925, 0.4221, 0.8149], ["Ti", 0.2525, 0.2545, 0.936], ["O", 0.9621, 0.4499, 0.9628], ["O", 0.3937, 0.6423, 0.7154], ["O", 0.5179, 0.494, 0.7231], ["O", 0.1221, 0.3781, 0.7158], ["O", 0.1932, 0.5722, 0.6757], ["Ti", 0.8968, 0.8967, 0.8869], ["Al", 0.9981, 0.3255, 0.9472], ["O", 0.3606, 0.1927, 0.9588], ["Ti", 0.1095, 0.2186, 0.7089], ["O", 0.9819, 0.3314, 0.9108]]}, "definitions": "The barrier for holes is the channel's valence edge less the insulator's, and that for electrons is the insulator's conduction edge less the channel's. By our own rule, the glass's valence edge passes over one filled level for every 20 anions, which in oxides usually puts it 0.2 to 0.7 eV under the highest, and with nitrogen can put it further. Its conduction edge passes over up to as many empty levels that are spread over fewer than ten atoms.", "run_times": ["r²SCAN and HSE06 on the channel's crystal (4 atoms): 11 s on 16 vCPUs (Intel Xeon).", "melt, quench and vibrations of the glass with PET-MAD, 6 runs (114 atoms): 2,612 to 3,048 s each on 4 vCPUs (AMD EPYC).", "r²SCAN relaxation of the glass in the DFT code, 6 runs (114 atoms): 104 to 600 s each on 16 vCPUs (AMD EPYC, Intel Xeon).", "levels of the glass in the DFT code, once with HSE06 and twice with dielectric-dependent PBE0, 6 runs (114 atoms): 201 to 953 s each on 16 vCPUs (AMD EPYC).", "melt and quench of the insulator on the channel with PET-MAD, 10 runs (299 atoms): 693 to 1,829 s each on 16 vCPUs (AMD EPYC, Intel Xeon).", "r²SCAN relaxation of the stack in the DFT code, 10 runs (389 atoms): 298 to 948 s each on 16 vCPUs (AMD EPYC, Intel Xeon)."]}